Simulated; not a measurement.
{"formula": "La2Ni3Si", "space_group": "Fmmm", "property": "plasma frequency and Fermi velocity", "method": {"name": "r²SCAN", "program": "The DFT code and BoltzTraP2 26.3.1", "known_error": "In our tests on 28 metals, its plasma frequencies missed the measured ones by 13% in the median and were mostly too high, most of all in the magnets Fe and FeSn, at 1.7 and 2.6 times the measured."}, "notes": ["BoltzTraP2 interpolated the bands from 1024 irreducible k-points. The sums over the Fermi surface are at 300 K, without spin–orbit coupling. The plasma frequency is Drude's, unscreened. All electrons are taken to have one mean free path λ, which isn't calculated. Correlations that make electrons heavier are left out."], "values": {"plasma_frequency_eV": 2.14, "rms_fermi_velocity_1e5_m_per_s": 2.48, "resistivity_times_mean_free_path_1e-16_ohm_m2": 28.8, "lowest_plasma_frequency_eV": 2.1, "highest_plasma_frequency_eV": 2.21, "resistivity_times_mean_free_path_along_best_axis_1e-16_ohm_m2": 26.1, "resistivity_times_mean_free_path_along_worst_axis_1e-16_ohm_m2": 31.3}, "structure": {"cell": {"a": 8.148, "b": 8.296, "c": 14.055}, "sites": [["La", "8f", 0.25, 0.25, 0.25], ["La", "8h", 0, 0.2428, 0], ["Ni", "8i", 0, 0, 0.1698], ["Ni", "16n", 0.2445, 0, 0.4152], ["Si", "8i", 0, 0, 0.334]], "relaxed_in": "r²SCAN", "starting_structure": "a calculated one from the Alexandria database"}, "ground_state": {"method": "r²SCAN", "program": "dft", "energy_above_hull_meV_per_atom": 75, "magnetic_order": "none"}, "notes_on_the_results": {"notes": ["The plasma frequency is 2.21 eV along a, 2.11 along b and 2.10 along c, with a root mean square of 2.14. On their own k-mesh, these sums have 0.57 states per eV and atom at the Fermi level.", "The resistivity times λ is 26.1 × 10⁻¹⁶ Ω m² along a, 29.4 along c and 31.3 along b, with a harmonic mean of 28.8."]}, "run_times": {"this_property": ["r²SCAN single point with band energies, 8 runs (12 atoms, 180 k-points): from 12 s (bands at 71 k-points) to 45 s (bands at 512 k-points) on 16 vCPUs (AMD EPYC), summing to 4.2 min.", "BoltzTraP2, band interpolation and Boltzmann transport, 4 runs (12 atoms, 7 bands): from 3 s (71 irreducible k-points) to 6 s (1,024 irreducible k-points) on 4 vCPUs (AMD EPYC), summing to 16 s.", "Together these used 68 vCPU-minutes."]}}